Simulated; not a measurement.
{"formula": "La2PdGe3", "space_group": "Fmmm", "property": "Bader charges", "method": {"name": "r²SCAN, with Bader's analysis of the density", "program": "our DFT code", "known_error": "In our tests on over 100 crystals, our DFT code's and VASP's mean charges of an element differed by 0.01 e in the median, and by about 0.3 e at most, in perchlorates, where our DFT code's match a calculation with all the electrons."}, "notes": ["Sites are numbered by element in the order of the structure's list, and are given only where an element's atoms differ by 0.05 e or more.", "A Bader charge is not an oxidation state: in a salt it's usually smaller, and in an alloy it also counts how the atoms share the space.", "Our own script averages the atoms' charges, and gives any maximum of the density on a bond between two like atoms of a non-metal or metalloid to those atoms.", "Electrons between the atoms, as in an electride, count as an atom's unless the density has a maximum there."], "structure": {"cell": {"a": 8.597, "b": 8.75, "c": 14.839}, "sites": [["La", "8f", 0.25, 0.25, 0.25], ["La", "8h", 0, 0.2472, 0], ["Pd", "8i", 0, 0, 0.3336], ["Ge", "8i", 0, 0, 0.1677], ["Ge", "16n", 0.2481, 0, 0.4161]], "relaxed_in": "r²SCAN", "starting_structure": "a calculated one from the Alexandria database"}, "values": {"mean_charges_e": {"La": 1.55, "Pd": -0.93, "Ge": -0.72}, "charges_of_unlike_sites_e": {"La1": 1.57, "La2": 1.52}, "mean_basin_volumes_Å3": {"La": 22.9, "Pd": 23.6, "Ge": 23.4}}, "ground_state": {"method": "r²SCAN", "program": "our DFT code", "energy_above_hull_meV_per_atom": 0, "magnetic_order": "none"}, "run_times": {"this_property": ["Our DFT code, r²SCAN single point with Bader charges (12 atoms, 360 k-points): 18 s on 16 vCPUs (AMD EPYC)."]}}